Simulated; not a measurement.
{"series": "On NiCl₂(10-14), one Ni atom takes one CH₃ after another", "what_changes": "their number", "about": "These values are gathered from the members' own records, and the series may have further members that aren't given here. A pair of members is compared in the methods that have both. The methods disagree on it if two put it in opposite orders, each by more than any stated margin, and it's otherwise too close to tell if one is within that margin. Signs are counted likewise. A percentage is null where the mean size is within the margin. Agreement between methods doesn't show that they're right.", "quantities": [{"quantity": "the energy to take up the last ligand from its acid, in eV", "methods_and_checks": ["A model of a step in thermal atomic layer etching. Materials and reagents are varied systematically, so this pair needn't be a known or workable etch. Each value is the energy of its equation's right side less the left, so a large positive one is a very unfavourable step. What isn't in square brackets is a gas. Each gas is the one written molecule, though some would condense or form dimers, as those of Al and Ga do strongly. Plane-wave PAW DFT, with no zero-point terms. Learned potentials proposed the structures, r²SCAN+rVV10 converged them, and any other method is a single point on those. RPBE has no dispersion term, so can put a state that dispersion binds, as it does a large adsorbed molecule, far too high. This sort missed our check against the temperatures at which chlorosilanes and TiCl₄ begin to etch fluoride powders, which tests only an order. Over 17 cases, the energy of an atom's whole removal from one flat face in r²SCAN+rVV10 put 28 of 38 like pairs (74%) in the measured order, where the mark was 75% and chance gives 50%. Those cases rest on seven slabs, and no other ligand or sort of surface was tested. With two or more ligands on the atom, one search alone can miss a far lower form. "], "members": [{"member": "1", "note": "[surface] + CH₄ → [Ni with 1 CH₃] + HCl. In r²SCAN+rVV10 another spin of the surface lies within 0.3 eV, which the other methods didn't calculate and may prefer. HSE06-D3(BJ), RPBE and rev-vdW-DF2 are less sure here.", "r²SCAN+rVV10": 2.54, "HSE06-D3(BJ)": 2.54, "rev-vdW-DF2": 2.16}, {"member": "2", "note": "[Ni with 1 CH₃] + CH₄ → [Ni with 2 CH₃] + HCl. In r²SCAN+rVV10 another spin of the surface lies within 0.3 eV, which the other methods didn't calculate and may prefer. The Ni ion's spin changes, on which methods differ much. HSE06-D3(BJ), RPBE and rev-vdW-DF2 are less sure here. Its own record lists a doubt.", "r²SCAN+rVV10": 2.01, "HSE06-D3(BJ)": 2.5, "rev-vdW-DF2": 1.2, "RPBE": 0.99}]}, {"quantity": "the energy for the atom to leave with its ligands, in eV", "methods_and_checks": ["A model of a step in thermal atomic layer etching. Materials and reagents are varied systematically, so this pair needn't be a known or workable etch. Each value is the energy of its equation's right side less the left, so a large positive one is a very unfavourable step. What isn't in square brackets is a gas. Each gas is the one written molecule, though some would condense or form dimers, as those of Al and Ga do strongly. Plane-wave PAW DFT, with no zero-point terms. Learned potentials proposed the structures, r²SCAN+rVV10 converged them, and any other method is a single point on those. RPBE has no dispersion term, so can put a state that dispersion binds, as it does a large adsorbed molecule, far too high. This sort missed our check against the temperatures at which chlorosilanes and TiCl₄ begin to etch fluoride powders, which tests only an order. Over 17 cases, the energy of an atom's whole removal from one flat face in r²SCAN+rVV10 put 28 of 38 like pairs (74%) in the measured order, where the mark was 75% and chance gives 50%. Those cases rest on seven slabs, and no other ligand or sort of surface was tested. With two or more ligands on the atom, one search alone can miss a far lower form. "], "members": [{"member": "1", "note": "[Ni with 1 CH₃] → [vacancy] + NiCl(CH₃). In r²SCAN+rVV10 another spin of the surface lies within 0.3 eV, which the other methods didn't calculate and may prefer. HSE06-D3(BJ), RPBE and rev-vdW-DF2 are less sure here.", "r²SCAN+rVV10": 2.75, "HSE06-D3(BJ)": 2.56, "rev-vdW-DF2": 2.43, "RPBE": 0.82}, {"member": "2", "note": "[Ni with 2 CH₃] → [vacancy] + Ni(CH₃)₂. In r²SCAN+rVV10 another spin of Ni(CH₃)₂ lies within 0.3 eV, which the other methods didn't calculate and may prefer. RPBE and rev-vdW-DF2 are less sure here. Its own record lists a doubt.", "r²SCAN+rVV10": 2.52, "HSE06-D3(BJ)": 2.09, "rev-vdW-DF2": 2.3, "RPBE": 1.14}], "agreement": {"margin": 0.03, "all methods but RPBE": {"on_each_member's_sign": {"agree": 2, "disagree": 0}, "on_each_pair's_order": {"agree": 1, "disagree": 0}}, "all methods": {"on_each_member's_sign": {"agree": 2, "disagree": 0}, "on_each_pair's_order": {"agree": 0, "disagree": 1}}, "HSE06-D3(BJ) against r²SCAN+rVV10": {"on_each_member's_sign": {"agree": 2, "disagree": 0}, "on_each_pair's_order": {"agree": 1, "disagree": 0}, "mean_difference": -0.31, "mean_absolute_difference_as_percent_of_the_mean_size": 11.8, "mean_absolute_difference_in_changes_between_members_as_percent_of_their_mean_size": 104.3}, "rev-vdW-DF2 against r²SCAN+rVV10": {"on_each_member's_sign": {"agree": 2, "disagree": 0}, "on_each_pair's_order": {"agree": 1, "disagree": 0}, "mean_difference": -0.27, "mean_absolute_difference_as_percent_of_the_mean_size": 10.2, "mean_absolute_difference_in_changes_between_members_as_percent_of_their_mean_size": 43.5}, "RPBE against r²SCAN+rVV10": {"on_each_member's_sign": {"agree": 2, "disagree": 0}, "on_each_pair's_order": {"agree": 0, "disagree": 1}, "mean_difference": -1.66, "mean_absolute_difference_as_percent_of_the_mean_size": 62.8, "mean_absolute_difference_in_changes_between_members_as_percent_of_their_mean_size": 239.1}}}, {"quantity": "the energy of the whole removal from this site, in eV", "methods_and_checks": ["A model of a step in thermal atomic layer etching. Materials and reagents are varied systematically, so this pair needn't be a known or workable etch. Each value is the energy of its equation's right side less the left, so a large positive one is a very unfavourable step. What isn't in square brackets is a gas. Each gas is the one written molecule, though some would condense or form dimers, as those of Al and Ga do strongly. Plane-wave PAW DFT, with no zero-point terms. Learned potentials proposed the structures, r²SCAN+rVV10 converged them, and any other method is a single point on those. RPBE has no dispersion term, so can put a state that dispersion binds, as it does a large adsorbed molecule, far too high. This sort missed our check against the temperatures at which chlorosilanes and TiCl₄ begin to etch fluoride powders, which tests only an order. Over 17 cases, the energy of an atom's whole removal from one flat face in r²SCAN+rVV10 put 28 of 38 like pairs (74%) in the measured order, where the mark was 75% and chance gives 50%. Those cases rest on seven slabs, and no other ligand or sort of surface was tested. With two or more ligands on the atom, one search alone can miss a far lower form. "], "members": [{"member": "1", "note": "[surface] + CH₄ → [vacancy] + NiCl(CH₃) + HCl. RPBE and rev-vdW-DF2 are less sure here.", "r²SCAN+rVV10": 5.29, "HSE06-D3(BJ)": 5.1, "rev-vdW-DF2": 4.59, "RPBE": 3.19, "ωB97M-V": 5.25}, {"member": "2", "note": "[surface] + 2 CH₄ → [vacancy] + Ni(CH₃)₂ + 2 HCl. In r²SCAN+rVV10 another spin of Ni(CH₃)₂ lies within 0.3 eV, which the other methods didn't calculate and may prefer. The Ni ion's spin changes, on which methods differ much. RPBE and rev-vdW-DF2 are less sure here. Its own record lists a doubt.", "r²SCAN+rVV10": 7.07, "HSE06-D3(BJ)": 7.14, "rev-vdW-DF2": 5.66, "RPBE": 4.49, "ωB97M-V": 7.27}], "agreement": {"margin": 0.03, "all methods but RPBE": {"on_each_member's_sign": {"agree": 2, "disagree": 0}, "on_each_pair's_order": {"agree": 1, "disagree": 0}}, "all methods": {"on_each_member's_sign": {"agree": 2, "disagree": 0}, "on_each_pair's_order": {"agree": 1, "disagree": 0}}, "HSE06-D3(BJ) against r²SCAN+rVV10": {"on_each_member's_sign": {"agree": 2, "disagree": 0}, "on_each_pair's_order": {"agree": 1, "disagree": 0}, "mean_difference": -0.06, "mean_absolute_difference_as_percent_of_the_mean_size": 2.1, "mean_absolute_difference_in_changes_between_members_as_percent_of_their_mean_size": 14.6}, "rev-vdW-DF2 against r²SCAN+rVV10": {"on_each_member's_sign": {"agree": 2, "disagree": 0}, "on_each_pair's_order": {"agree": 1, "disagree": 0}, "mean_difference": -1.06, "mean_absolute_difference_as_percent_of_the_mean_size": 17.1, "mean_absolute_difference_in_changes_between_members_as_percent_of_their_mean_size": 39.9}, "ωB97M-V against r²SCAN+rVV10": {"on_each_member's_sign": {"agree": 2, "disagree": 0}, "on_each_pair's_order": {"agree": 1, "disagree": 0}, "mean_difference": 0.08, "mean_absolute_difference_as_percent_of_the_mean_size": 1.9, "mean_absolute_difference_in_changes_between_members_as_percent_of_their_mean_size": 13.5}, "RPBE against r²SCAN+rVV10": {"on_each_member's_sign": {"agree": 2, "disagree": 0}, "on_each_pair's_order": {"agree": 1, "disagree": 0}, "mean_difference": -2.34, "mean_absolute_difference_as_percent_of_the_mean_size": 37.9, "mean_absolute_difference_in_changes_between_members_as_percent_of_their_mean_size": 27.0}}}, {"quantity": "the energy of the whole removal from the bulk crystal, in eV", "methods_and_checks": ["A model of a step in thermal atomic layer etching. Materials and reagents are varied systematically, so this pair needn't be a known or workable etch. Each value is the energy of its equation's right side less the left, so a large positive one is a very unfavourable step. What isn't in square brackets is a gas. Each gas is the one written molecule, though some would condense or form dimers, as those of Al and Ga do strongly. Plane-wave PAW DFT, with no zero-point terms. Learned potentials proposed the structures, r²SCAN+rVV10 converged them, and any other method is a single point on those. RPBE has no dispersion term, so can put a state that dispersion binds, as it does a large adsorbed molecule, far too high. This sort missed our check against the temperatures at which chlorosilanes and TiCl₄ begin to etch fluoride powders, which tests only an order. Over 17 cases, the energy of an atom's whole removal from one flat face in r²SCAN+rVV10 put 28 of 38 like pairs (74%) in the measured order, where the mark was 75% and chance gives 50%. Those cases rest on seven slabs, and no other ligand or sort of surface was tested. With two or more ligands on the atom, one search alone can miss a far lower form. "], "members": [{"member": "1", "note": "[Ni's share of the crystal] + CH₄ → NiCl(CH₃) + HCl.", "r²SCAN+rVV10": 4.48, "HSE06-D3(BJ)": 4.36, "rev-vdW-DF2": 3.87, "RPBE": 2.69, "ωB97M-V": 4.4}, {"member": "2", "note": "[Ni's share of the crystal] + 2 CH₄ → Ni(CH₃)₂ + 2 HCl. In r²SCAN+rVV10 another spin of Ni(CH₃)₂ lies within 0.3 eV, which the other methods didn't calculate and may prefer. The Ni ion's spin changes, on which methods differ much. Its own record lists a doubt.", "r²SCAN+rVV10": 6.26, "HSE06-D3(BJ)": 6.4, "rev-vdW-DF2": 4.94, "RPBE": 3.99, "ωB97M-V": 6.43}], "agreement": {"margin": 0.03, "all methods but RPBE": {"on_each_member's_sign": {"agree": 2, "disagree": 0}, "on_each_pair's_order": {"agree": 1, "disagree": 0}}, "all methods": {"on_each_member's_sign": {"agree": 2, "disagree": 0}, "on_each_pair's_order": {"agree": 1, "disagree": 0}}, "HSE06-D3(BJ) against r²SCAN+rVV10": {"on_each_member's_sign": {"agree": 2, "disagree": 0}, "on_each_pair's_order": {"agree": 1, "disagree": 0}, "mean_difference": 0.01, "mean_absolute_difference_as_percent_of_the_mean_size": 2.4, "mean_absolute_difference_in_changes_between_members_as_percent_of_their_mean_size": 14.6}, "rev-vdW-DF2 against r²SCAN+rVV10": {"on_each_member's_sign": {"agree": 2, "disagree": 0}, "on_each_pair's_order": {"agree": 1, "disagree": 0}, "mean_difference": -0.965, "mean_absolute_difference_as_percent_of_the_mean_size": 18.0, "mean_absolute_difference_in_changes_between_members_as_percent_of_their_mean_size": 39.9}, "ωB97M-V against r²SCAN+rVV10": {"on_each_member's_sign": {"agree": 2, "disagree": 0}, "on_each_pair's_order": {"agree": 1, "disagree": 0}, "mean_difference": 0.045, "mean_absolute_difference_as_percent_of_the_mean_size": 2.3, "mean_absolute_difference_in_changes_between_members_as_percent_of_their_mean_size": 14.0}, "RPBE against r²SCAN+rVV10": {"on_each_member's_sign": {"agree": 2, "disagree": 0}, "on_each_pair's_order": {"agree": 1, "disagree": 0}, "mean_difference": -2.03, "mean_absolute_difference_as_percent_of_the_mean_size": 37.8, "mean_absolute_difference_in_changes_between_members_as_percent_of_their_mean_size": 27.0}}}]}